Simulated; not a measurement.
{"formula": "AgCu3In4Te8", "space_group": "P1", "property": "large polarons", "method": {"name": "r²SCAN+rVV10, by Fröhlich's model and Feynman's solution of it, from the band masses, the Born charges and the vibrations at Γ, with the response to a field in r²SCAN", "program": "dft", "known_error": "In our tests on six simple semiconductors and halides, the electrons' coupling lay within 20% of the value that follows from measurements in five (listed by Devreese, arXiv:cond-mat/0004497) and was half of it in CuCl (whose measured phonon we took from memory), and holes, edges of d or f bands and compounds of Pb, Bi or Po weren't tested."}, "notes": ["Spin–orbit coupling is left out. Where an edge is made of the levels of In or Te, other than s levels, it can change that carrier's mass severalfold, and the other values change with the mass.", "Masses are in electron masses, at the polar phonons' energy from each band edge, and α is the Fröhlich coupling. The model leaves out short-range forces, which can trap a carrier whatever its α.", "The remaining notes are on the crystal's structure and ground state.", "The ground state's two gaps alone don't show whether spin–orbit coupling has inverted the bands.", "r²SCAN+rVV10 puts Cu's and Ag's filled d levels too high, so such a compound's gap is typically 0.6 to 1.1 eV too narrow, and can close.", "With spin–orbit coupling a gap in r²SCAN+rVV10 is usually too narrow, unless the bands are inverted, so it needn't be nearer the real one than the gap without."], "caution": "Some of these results are doubtful; see the notes after them.", "structure": {"cell": {"a": 6.255, "b": 7.669, "c": 11.719, "alpha": 77.33, "beta": 74.52, "gamma": 65.94}, "sites": [["Ag", "1a", 0, 0, 0], ["Cu", "1a", -0.002, 0.5024, 0.4978], ["Cu", "1a", 0.7463, 0.1274, 0.3798], ["Cu", "1a", 0.7517, 0.6254, 0.8675], ["In", "1a", 0.2471, 0.3764, 0.1273], ["In", "1a", 0.2506, 0.8768, 0.6197], ["In", "1a", 0.5002, 0.2561, 0.7444], ["In", "1a", 0.4981, 0.7466, 0.2529], ["Te", "1a", 0.0875, 0.813, 0.4357], ["Te", "1a", 0.1013, 0.3305, 0.9322], ["Te", "1a", 0.3682, 0.2085, 0.5452], ["Te", "1a", 0.4005, 0.6872, 0.0475], ["Te", "1a", 0.6386, 0.064, 0.1994], ["Te", "1a", 0.6573, 0.5658, 0.6828], ["Te", "1a", 0.8674, 0.9218, 0.8163], ["Te", "1a", 0.8731, 0.4206, 0.3301]], "relaxed_in": "r²SCAN+rVV10", "starting_structure": "a calculated one from the Materials Project"}, "values": {"electron_frohlich_coupling": 0.087, "electron_polaron_binding_meV": 1.8, "electron_polaron_mass_m_e": 0.055, "hole_frohlich_coupling": 0.259, "hole_polaron_binding_meV": 5.2, "hole_polaron_mass_m_e": 0.51, "mean_longitudinal_polar_phonon_meV": 20}, "ground_state": {"method": "r²SCAN+rVV10", "program": "dft", "energy_above_hull_meV_per_atom": 2, "magnetic_order": "none"}, "notes_on_the_results": {"notes": ["ε∞ is 11.41 and ε₀ is 13.7, and 1/ε∞ − 1/ε₀, as a mean over directions, is 0.0145. The longitudinal polar modes that screen most lie at about 21 meV.", "Electrons: the conductivity mass is 0.054, and α uses ⟨√m⟩² = 0.052. Summed over the polar modes, α is 0.09, and with a mean phonon of 20 meV the length √(ħ/2mω) is 60.2 Å. The polaron is bound by 1.8 meV, and its mass is 0.055.", "Holes: the conductivity mass is 0.49, and α uses ⟨√m⟩² = 0.46, over 3 bands. Summed over the polar modes, α is 0.26, and with a mean phonon of 20 meV the length √(ħ/2mω) is 20.2 Å. The polaron is bound by 5.2 meV, and its mass is 0.51. By direction and band, the masses run from about 0.049 to 2.5 or more, so one mass stands for them only roughly.", "Each band within 0.12 eV of an edge is calculated out to 0.4 Å⁻¹ from it, and interpolated smoothly between the calculated directions. The conductivity mass is from the carriers' mean squared speed in those bands, by Boltzmann's weights. Their kT is set to two fifths of the phonons' energy, so that a parabolic band's current would be carried at that energy.", "For the coupling and the range of masses, a band is taken as a parabola in each direction, which understates α and the polaron's mass where it flattens further out. Where it doesn't reach the phonons' energy, the parabola is fitted where it comes nearest to that, and is rough. In the coupling, a split-off band counts by its Boltzmann factor at 300 K, or is left out if it's over 0.04 eV away and flat in some direction. A polaron's mass is the conductivity mass times the factor that Feynman's whole solution gives for the ellipsoid that best fits its band.", "With so narrow a calculated gap, ε∞ and a light band's mass can be far off, and the polarons' values with them.", "Spin–orbit coupling may invert the bands, and these values, which leave it out, could then be far off."]}, "run_times": {"this_property": ["r²SCAN+rVV10 finite-difference Γ-point phonons with their ground state (16 atoms, 90 k-points): 13 min on 16 vCPUs (AMD EPYC).", "r²SCAN DFPT permittivity and Born charges with their ground state (16 atoms, 90 k-points, further k-points of its own for the field's response): 5.3 min on 16 vCPUs (AMD EPYC).", "r²SCAN+rVV10 single point with band energies (16 atoms, 60 k-points, bands at 189 k-points): 2.4 min on 16 vCPUs (Intel Xeon).", "r²SCAN+rVV10 single point with band energies (16 atoms, 60 k-points, bands at 190 k-points): 2.2 min on 16 vCPUs (Intel Xeon).", "Together these used 6.1 vCPU-hours."]}}